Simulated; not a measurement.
{"formula": "SbAs3Se6", "space_group": "P2_1/m", "property": "point defect", "of": {"defect": "Se on Sb's site"}, "method": {"name": "DD-RSH-CAM supercell at one k-point, with the atoms held where r²SCAN+rVV10 left them after a search in PBEsol, and corrected for its size", "program": "VASP 6.6.1, with our DFT code for the band gap and the permittivities, and pydefect 0.10.1 for the correction", "known_error": "This sort of defect wasn't checked systematically, but donors' levels deeper than 0.1 eV were 0.4 eV from measured ones on average, and anion vacancies' 0.2 eV."}, "notes": ["Charges from +1 to −1 were calculated, in a supercell of 60 atoms whose images lie 11.4 Å apart. There, at one mean-value k-point, away from Γ, VASP relaxed nine defect structures with PBEsol, and then, with r²SCAN+rVV10, the best at each charge that the defect held. A relaxation stops, often at its first step in the second functional, once it is predicted to gain under 4 meV more in the first or 8 meV in the second, and that gain is counted. One that runs out of steps may have up to 50 meV left. The size correction (after Kumagai and Oba) uses a static permittivity of 16 to 118 by axis.", "Only the nearest neighbours are listed, so longer bonds may be left out.", "The remaining notes are on the crystal's structure and ground state.", "Without spin–orbit coupling, a narrow gap in r²SCAN+rVV10 of a compound of Sb, Te, Hg or Tl can be too wide as well as too narrow."], "values": {"host_band_gap_eV": 0.88, "stable_charges": [1, -1], "transition_levels": [{"charges": "+1/-1", "above_valence_band_eV": 0.17, "below_conduction_band_eV": 0.7}]}, "structure": {"cell": {"a": 11.642, "b": 3.809, "c": 12.126, "beta": 107.32}, "sites": [["Sb", "2e", 0.1679, 0.25, 0.4781], ["As", "2e", 0.3645, 0.25, 0.947], ["As", "2e", 0.5882, 0.25, 0.6299], ["As", "2e", 0.9143, 0.25, 0.1488], ["Se", "2e", 0.14, 0.25, 0.9928], ["Se", "2e", 0.2532, 0.25, 0.2959], ["Se", "2e", 0.5602, 0.25, 0.8944], ["Se", "2e", 0.6041, 0.25, 0.437], ["Se", "2e", 0.7385, 0.25, 0.2149], ["Se", "2e", 0.984, 0.25, 0.6312]], "relaxed_in": "r²SCAN+rVV10", "starting_structure": "a calculated one from the Alexandria database"}, "ground_state": {"method": "r²SCAN+rVV10", "program": "our DFT code", "energy_above_hull_meV_per_atom": 27, "magnetic_order": "none"}, "notes_on_the_results": {"notes": ["VASP then ran DD-RSH-CAM on three of the defect's structures and on the perfect cell, with the atoms held. Those are the states that were stable in r²SCAN or might become so, and the hybrid hasn't tested any other charge. The valence-band top is the perfect cell's highest level, moved by r²SCAN's step from its k-point to the true top, and the gap of 0.9 eV is DD-RSH-CAM's by our DFT code. These values leave out spin–orbit coupling, which narrows the ground state's gap by 0.02 eV. DD-RSH-CAM's share of exact exchange falls from 100% at short range to 6% at long range, which is the inverse of the crystal's electronic permittivity, and is half way between at 0.4 Å.", "As the Fermi level rises through the gap, the defect's charge goes from +1 to −1. (+1/−1) lies 0.17 eV above the valence-band top and 0.70 eV below the conduction-band bottom. It takes more than one electron at once (negative U), and there the charge 0 lies 0.17 eV higher by a hydrogen-like estimate.", "Counting from the valence-band top, the study from r²SCAN+rVV10's energies, in HSE06's gap of 0.9 eV, has (+1/−1) at 0.19 eV. That puts (+1/−1) 0.75 eV below HSE06's conduction-band bottom.", "At a charge of +1, it has 5 Se at 2.37 to 3.27 Å, where Sb had 6 Se at 2.67 to 3.22 Å (of which 1 Se is now 3.49 Å away), and lies 0.5 Å off the site. At a charge of −1, it has 5 Se at 2.37 to 3.33 Å, where Sb had 6 Se at 2.67 to 3.22 Å (of which 1 Se is now 3.34 Å away), and lies 0.4 Å off the site."]}, "run_times": {"this_property": ["Our DFT code, r²SCAN DFPT permittivity and Born charges with their ground state (20 atoms, 72 k-points, further k-points of its own for the field's response): 14 s on one H100 GPU.", "Our DFT code, RPA@r²SCAN dielectric matrix at one q-point with its ground state (20 atoms, 2 k-points, 2,141 empty bands, 100 eV screening cutoff): 77 s on 16 vCPUs (AMD EPYC).", "Our DFT code, DD-RSH-CAM single point (20 atoms, 36 k-points): 30 min on 32 vCPUs (AMD EPYC).", "Our DFT code, DD-RSH-CAM's screened stand-in single point with band energies (20 atoms, 36 k-points, bands at 5 k-points): 2.0 h on 32 vCPUs (AMD EPYC).", "Our DFT code, r²SCAN single point (20 atoms, 18 k-points): 13 s on 4 vCPUs (AMD EPYC).", "Our DFT code, r²SCAN single point (20 atoms, 72 k-points): 13 s on 16 vCPUs (AMD EPYC).", "Our DFT code, r²SCAN single point with band energies, 3 runs (20 atoms, 48 k-points): from 11 s (bands at 24 k-points) to 31 s (bands at 92 k-points) on 16 vCPUs (AMD EPYC), summing to 55 s.", "Our DFT code, r²SCAN single point with band energies (20 atoms, 42 k-points, bands at 4 k-points): 30 s on 4 vCPUs (AMD EPYC).", "Our DFT code, HSE06 single point with band energies (20 atoms, 36 k-points, bands at 5 k-points): 81 min on 32 vCPUs (AMD EPYC).", "Our DFT code, r²SCAN DFPT Γ-point phonons, permittivity and Born charges with their ground state (20 atoms, 72 k-points, further k-points of its own for the field's response): 9.3 min on 16 vCPUs (AMD EPYC).", "Our DFT code, r²SCAN DFPT Γ-point phonons with their ground state (20 atoms, 320 k-points): 11 min on 16 vCPUs (AMD EPYC).", "pydefect, finite-size charge corrections, 10 runs: 2 to 3 s each on 4 vCPUs, summing to 21 s.", "Its runs, timed or not, include those on the perfect crystal, and the semilocal search for the defect's structures."]}}